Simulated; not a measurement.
{"formula": "Ba3FeN3", "space_group": "P6_3/m", "property": "pair of antisites", "of": {"defect": "Ba and Fe on each other's sites", "ends_as": "another defect, in which an exchanged atom lies far from the site that it was given", "charge": 0}, "method": {"name": "r²SCAN supercell, relaxed in a fixed cell", "program": "dft", "known_error": "It wasn't checked against measurement; in our tests larger cells changed it by up to 0.52 eV, and may change it by more where the two atoms aren't neighbours or leave their sites."}, "notes": ["Two nearby atoms of unlike elements, from among Ba and Fe, were exchanged in an antiferromagnetic supercell of 84 atoms that repeats every 11.1 Å, and all atoms were relaxed in the fixed cell.", "Only the neutral defect was calculated, though in a crystal with a gap a charged one may cost less.", "The remaining notes are on the crystal's structure and ground state.", "r²SCAN can choose the wrong magnetic order, or give one to a crystal that really has none."], "caution": "Some of these results are doubtful; see the notes after them.", "structure": {"cell": {"a": 8.106, "c": 5.554}, "sites": [["Ba", "6h", 0.3634, 0.0836, 0.25], ["Fe", "2c", "1/3", "2/3", 0.25], ["N", "6h", 0.1293, 0.6822, 0.25]], "relaxed_in": "r²SCAN", "starting_structure": "a calculated one from the Materials Project"}, "values": {"energy_to_exchange_two_nearby_atoms_eV": 4.77}, "ground_state": {"method": "r²SCAN", "program": "dft", "energy_above_hull_meV_per_atom": 0, "magnetic_order": "antiferromagnetic"}, "notes_on_the_results": {"notes": ["The cheapest pair is Ba–Fe (3.59 Å), whose exchange takes 4.77 eV.", "The exchanged Fe ends 1.4 Å and the exchanged Ba ends 1.3 Å from the site that it was given, so the energy is that of what the swap turns into, and not of a plain pair of antisites. The distances that shorten by 0.4 Å or more, to under 3.6 Å, are 1 Fe–Fe from 3.26 to 2.35 Å, 1 Ba–N from 3.15 to 2.56 Å, 1 Ba–Fe from 3.85 to 3.14 Å, 1 Ba–Fe from 4.18 to 3.16 Å, 3 Fe–N from 2.83 to 1.91 Å, 1 Ba–N from 4.38 to 3.59 Å and 2 more, which may include new bonds. In all, 1 Fe, 1 Ba and 1 N move by 1.3 to 1.4 Å.", "The exchanged atoms' moments: Fe −2.5 μB, against −1.6 on its own site. Each is counted in a sphere whose size follows the atom's shortest bond, so part of a change can come from that. The crystal's gap in r²SCAN is 0.28 eV, and the swap leaves 2.0 empty states in it, about 0.1 eV above the valence band.", "A learned potential (PET-OMat) gave DFT its first guess. It also pushed the atoms around this pair to look for other minima, and the lowest that it reached in that way led DFT to a higher form. Also relaxed: Ba–Fe (3.59 Å) from a pushed guess, 0.53 eV higher. A further pair was relaxed only with that potential, which puts Ba–Fe (3.26 Å) higher, though it can misrank them.", "The remaining notes are on the crystal's structure and ground state.", "Calculated moments can open a gap as narrow as this crystal's in one that is really a metal, as r²SCAN's do in TaSe₂, though a real gap may also be wider."]}, "run_times": {"this_property": ["The learned potential PET-OMat, relaxations of a supercell with an antisite pair (84 atoms, 2 defect positions): 2.2 min on 16 vCPUs (AMD EPYC).", "r²SCAN relaxation in a fixed cell, 3 runs (84 atoms, 2×2×2 k-mesh, spin-polarised): from 5.2 min (7 steps) to 11 min (6 steps) on 16 vCPUs, summing to 21 min.", "r²SCAN single point, 5 runs (spin-polarised): from 15 s (14 atoms, 216 k-points) to 12 min (84 atoms, 36 k-points) on 16 vCPUs (AMD EPYC), summing to 22 min.", "r²SCAN single point (14 atoms, 48 k-points, spin-polarised): 19 s on 4 vCPUs (AMD EPYC).", "Together these used 12 vCPU-hours.", "Its runs, timed or not, include those on the perfect crystal."]}}